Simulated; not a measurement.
{"formula": "Yb(H2PO2)3", "space_group": "C2/m", "property": "lattice thermal conductivity", "of": {"temperature_K": 300}, "method": {"name": "the phonons' Boltzmann equation by relaxation times, with three-phonon and isotope scattering but none by spins, and wave-like tunnelling between branches, on forces from r²SCAN+rVV10", "program": "The DFT code and phono3py 4.13, with our own scripts for the force constants", "known_error": "In our tests near 300 K, some in PBEsol, crystals that were too anharmonic for this method or had imaginary modes came out at 0.3 to 4 times the measured value."}, "notes": ["The forces are those of the ferromagnetic state that was calculated, at 0 K. Heat that the spins carry is left out, and so is their scattering of phonons. That scattering would lower the lattice's part, above all where the spins are disordered. In our test at 300 K, MnF₂, MnO and MnTe, and NiO and Fe₂O₃ with a U, came out at 0.7 to 1.4 times their measured conductivities, but Cr₂O₃ at 3.4 times.", "Hydrogen's zero-point motion is large, and its effect on the force constants is left out. An element's sites are numbered in the order in which the structure lists them.", "The values leave out spin–orbit coupling.", "The remaining notes are on the crystal's structure and ground state.", "r²SCAN binds trivalent Yb too weakly, by about 0.6 eV for each Yb atom beyond its usual error, and divalent YbCl₂ by 0.4, in our tests against measurement. It also puts Yb's filled 4f levels too high, which narrows the gap of a compound of divalent Yb or closes it.", "Beside the open 4f shell of trivalent Ce, Eu or Yb, the gap in r²SCAN+rVV10 usually opens at the 4f levels, and was 4 to 8 times too narrow in our tests on five oxides.", "With spin–orbit coupling a gap in r²SCAN+rVV10 is usually too narrow, so it needn't be nearer the real one than the gap without.", "r²SCAN+rVV10 can choose the wrong magnetic order, or give one to a crystal that really has none."], "caution": "Some of these results are doubtful; see the notes after them.", "structure": {"cell": {"a": 13.628, "b": 5.692, "c": 11.807, "beta": 121.99}, "sites": [["Yb", "2a", 0, 0, 0], ["Yb", "2c", 0, 0, 0.5], ["H", "4i", 0.2021, 0, 0.3856], ["H", "4i", 0.2839, 0, 0.2639], ["H", "4i", 0.3297, 0, 0.648], ["H", "4i", 0.4771, 0, 0.2222], ["H", "8j", 0.237, 0.1954, 0.8724], ["P", "4i", 0.1672, 0, 0.8545], ["P", "4i", 0.3098, 0, 0.3963], ["P", "4i", 0.4212, 0, 0.7821], ["O", "4i", 0.0622, 0, 0.7139], ["O", "4i", 0.1434, 0, 0.9662], ["O", "8j", 0.0847, 0.2745, 0.154], ["O", "8j", 0.1281, 0.2735, 0.5369]], "relaxed_in": "r²SCAN+rVV10", "starting_structure": "a measured one from the Crystallography Open Database"}, "values": {"conductivity_W_per_m_K": null}, "ground_state": {"method": "r²SCAN+rVV10", "program": "dft", "energy_above_hull_meV_per_atom": 62, "magnetic_order": "ferromagnetic", "kind_of_order_is_decided_in_this_method": false}, "notes_on_the_results": {"notes": ["The conductivity isn't settled, since the fitted force constants give imaginary phonons, among them one of 92i cm⁻¹ at Γ, with 57% of its kinetic energy on O (23% on O2 and 17% on O3), 26% on H (25% on H5) and 17% on P (15% on P1), so the crystal is probably unstable at 0 K in this method.", "With the imaginary modes simply left out, phono3py gives 0.88 W/(m K) at 300 K, as a mean over directions, with principal values from 0.80 to 0.92. That is by relaxation times and tunnelling, and without four-phonon scattering. It may be far off, and counts as no value. In our test in DFT, five real crystals with modes of up to 110i cm⁻¹ came out at 0.3 to 1.9 times their measured conductivities.", "Its harmonic spectrum, by frozen waves, isn't settled, since shifts of the atoms by about 0.003 Å changed the energy or the moments by more than harmonic forces allow. So its stability isn't known, and the same may have spoilt the numbers here.", "The remaining notes are on the crystal's structure and ground state.", "Its volume ends 5% smaller than in the measured structure from which it began. The calculation leaves out thermal and zero-point expansion.", "The magnetic order is undecided, since the lowest states are too close to rank with confidence."]}, "run_times": {"this_property": ["Drawing of randomly displaced supercells: 3 s on 4 vCPUs (AMD EPYC).", "r²SCAN+rVV10 single point, 74 runs (spin-polarised): from 26 s (96 atoms, 6 k-points) to 2.6 min (160 atoms, 12 k-points) on 16 vCPUs, summing to 83 min.", "PBEsol+U single point, 2 runs (32 atoms, 30 k-points, spin-polarised): 34 to 71 s each on 4 vCPUs (AMD EPYC).", "PBEsol+U search for the lowest filling of the orbitals (32 atoms, 12 k-points, spin-polarised, light settings): 2.0 min on 4 vCPUs (AMD EPYC).", "PBEsol+U relaxation, 2 runs (32 atoms, spin-polarised): 87 s (120 k-points, 2 steps) and 5.1 min (30 k-points, 22 steps) on 16 vCPUs (AMD EPYC).", "PBEsol+U single point with band energies, 3 runs (32 atoms, 120 k-points, spin-polarised): from 34 s (bands at 17 k-points) to 37 s (bands at 37 k-points) on 16 vCPUs (AMD EPYC), summing to 1.8 min.", "PBEsol+U DFPT permittivity and Born charges with their ground state (32 atoms, 48 k-points, spin-polarised): 5.6 min on 16 vCPUs (Intel Xeon).", "phono3py, harmonic phonons, after a fit of force constants to given forces (32 atoms, 162 q-points): 6.7 min on 16 vCPUs (AMD EPYC).", "phono3py, phonon Boltzmann transport by relaxation times with three-phonon scattering, after a fit of force constants to given forces (32 atoms, 162 q-points): 9.5 min on 16 vCPUs (AMD EPYC).", "Together these used 30 vCPU-hours."]}}